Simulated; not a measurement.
{"formula": "CdSe", "space_group": "Fm-3m", "property": "relaxed structure and formation energy", "method": {"name": "r²SCAN", "program": "dft", "known_error": "On compounds other than oxides and halides in our tests, it missed measured formation enthalpies by 0.06 eV per atom and volumes by 1.6% on average. Its competing phases and elements may have used one too. Put on one zero, their energies agreed within 0.13 meV per atom in nine of ten, but about one magnetic run in fifty ended in another state."}, "notes": ["A learned potential took the relaxation's first steps, and DFT finished it. No distortion of lower symmetry was looked for, except any that an order of spins or orbitals brings, so the crystal may be unstable against one.", "The hull is built from a list of measured and predicted phases of these elements, in the same method. Most of those were relaxed by a learned potential and then loosely by DFT, which in a few left the potential's cell as it was.", "The formation energy is relative to hcp Cd and trigonal Se.", "A real form can lie above another if it is made at high pressure or temperature. DFT can also misrank two forms, as r²SCAN puts rutile above anatase, and hcp Co above bcc."], "caution": "Some of these results are doubtful; see the notes after them.", "structure": {"cell": {"a": 5.685}, "sites": [["Cd", "4a", 0, 0, 0], ["Se", "4b", 0.5, 0.5, 0.5]], "relaxed_in": "r²SCAN", "before_relaxation": {"source": "a calculated one from the Materials Project", "space_group": "Fm-3m", "cell": {"a": 5.748}, "sites": [["Cd", "4a", 0, 0, 0], ["Se", "4b", 0.5, 0.5, 0.5]]}}, "values": {"formation_energy_eV_per_atom": -0.661, "energy_above_hull_meV_per_atom": 104, "cohesive_energy_eV_per_atom": 2.46, "band_gap_eV": 0.0, "states_at_fermi_level_per_eV_per_atom": 0.04, "unenhanced_sommerfeld_coefficient_mJ_per_K2_per_mol_of_atoms": 0.09, "density_g_per_cm3": 6.92, "volume_Å3_per_atom": 22.97, "magnetic_order": "none", "dimensions_of_bonding": 3, "is_polar": false, "nearest_neighbours_Å": {"Cd–Se": 2.84}, "neighbours": {"Cd": "6 Se at 2.84 Å [CdSe₆ octahedron]", "Se": "6 Cd at 2.84 Å"}, "lowest_mixture_of_other_formulas": [{"formula": "CdSe2", "space_group": "Pa-3", "share_of_atoms": 0.75, "formation_energy_eV_per_atom": -0.465, "structure_is_from": "the Materials Project"}, {"formula": "Cd", "share_of_atoms": 0.25}], "energy_above_that_mixture_meV_per_atom": -312}, "measured": ["Measured on CdSe (hexagonal (α)): band gap 1.7 eV (direct).", "Measured on CdSe (phase not stated): band gap 1.74 eV (bulk material).", "Measured on CdSe (hexagonal, P63mc): band gap 1.75 eV (293 K).", "Measured on CdSe (P63mc): cohesive energy 484 kJ/mol (heats of formation).", "Measured on CdSe (P63mc): cohesive energy 2.46 eV per atom (Born-Haber cycle).", "Measured on CdSe (P63mc): density 5.74 g/cm³ (300 K).", "Measured on CdSe (hexagonal, class 6mm, P63mc): density 5.68 g/cm³.", "Measured on CdSe (α, P63mc): formation enthalpy -146.2 kJ/mol (298.15 K, vapour pressure).", "Measured on CdSe (α, P63mc): formation enthalpy -142.3 kJ/mol (298.15 K, third law evaluation, transpiration vapour pressure).", "Measured on CdSe (hexagonal, P63mc): formation enthalpy -144.8 kJ/mol (298 K).", "Measured on CdSe (P63mc): volume 28.05 Å³/atom (diffraction)."], "notes_on_the_results": {"notes": ["The states at the Fermi level are averaged over about 0.1 eV. Its bands overlap so little that this average may be what gives it most of them, so they and the Sommerfeld coefficient are only rough.", "Through its 6 Se, Cd shares edges with 12 Cd, and corners with 6 Cd (Cd–Se–Cd 180°).", "The crystal lies 104 meV per atom above another structure of this formula, a measured one (COD 9016056) in space group P6_3mc. That structure has a formation energy of −0.765 eV per atom and 28.8 Å³ per atom, and is listed with 4 atoms in its primitive cell. On its own mesh of k-points, that structure's gap is 1.1 eV in r²SCAN.", "The relaxed crystal is itself among the listed phases, one from the Materials Project, and the Materials Project or the COD lists a sample in its space group.", "No lower state came from starting with parallel spins.", "Any gap is under 0.05 eV, as the valence and conduction bands touch or nearly do. They are at most 0.03 eV apart.", "Its bands, in r²SCAN, touch or overlap only slightly, and that functional can close a real gap."]}, "run_times": {"relaxation_and_ground_state": ["r²SCAN single point, 4 runs (2 atoms): from 3 s (11×11×11 k-mesh, light settings) to 4 s (11×11×11 k-mesh, spin-polarised, light settings) on 4 vCPUs, summing to 15 s.", "r²SCAN relaxation, 2 runs (2 atoms): 6 s (17×17×17 k-mesh, 3 steps) and 12 s (2,000 k-points, 4 steps) on 4 vCPUs (AMD EPYC).", "r²SCAN single point with band energies, 4 runs (2 atoms, 1,024 k-points): from 3 s (bands at 6 k-points) to 9 s (bands at 147 k-points) on 4 vCPUs, summing to 22 s.", "Together these used 3.7 vCPU-minutes."]}}